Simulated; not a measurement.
{"title": "Selective deposition: Hf(NMe₂)₄ [tetrakis(dimethylamido)hafnium] on a layer of the inhibitor aniline on amorphous TiO₂ with 4.1 OH per nm²", "layer": {"each_molecule_binds_by": "aniline + OH* → C₆H₆N* + H₂O", "molecules_in_the_full_cell": 4, "molecules_per_nm2": 2.7, "note": "The layer is taken as given here, whether or not it would form and last at a process's temperature."}, "notation": "A star marks what is bound to the surface, and an inhibitor's group is written as its formula in square brackets.", "series": [{"series": "Selective deposition: Hf(NMe₂)₄ [tetrakis(dimethylamido)hafnium] on a layer of aniline on each surface", "what_changes": "the surface"}, {"series": "Selective deposition: each precursor on a layer of aniline on amorphous TiO₂ with 4.1 OH per nm²", "what_changes": "the precursor"}, {"series": "Selective deposition: Hf(NMe₂)₄ [tetrakis(dimethylamido)hafnium] on a layer of each inhibitor on amorphous TiO₂ with 4.1 OH per nm²", "what_changes": "the inhibitor"}], "method": {"slab": "The slab is a free film of fixed area, which a learned potential quenched from the melt and r²SCAN+rVV10 relaxed. Its lower part is held, and its back is bare. r²SCAN+rVV10 chose the places of three split water molecules on top, and found none of the potential's annealed forms lower. Learned potentials proposed the layer's packing. For this record DFT relaxed all but the 47 held atoms of the slab's 161 (Ti₃₆C₂₄H₂₆N₄O₇₁), in a periodic cell of 13.00 by 13.00 Å at 120° (1.46 nm²) that is 30 Å high. Those atoms and that height are the full layer's.", "dft": "Plane-wave PAW DFT, with a cutoff of 540 eV (around which the plane waves fade out), the Γ point alone, Gaussian smearing of 0.01 eV and a dipole correction. Each gas is one molecule in a box, at the same cutoff. Structures were converged on r²SCAN+rVV10's own forces, to 0.05 eV/Å, or at worst 0.1, unless a doubt says otherwise, by our optimiser, in which a learned potential only chooses the next point. Each energy is then a single point with a search for lower electronic states, magnetic ones included. The values in HSE06-D3(BJ), optB88-vdW and rev-vdW-DF2 are such single points on r²SCAN+rVV10's structures, and not those methods' own minima or saddles.", "search": "The structures were proposed by the potential PET-MAD (PET-MAD-S 1.6, learned from r²SCAN without spin), with D3(BJ) added. For binding, the whole precursor was dropped on the layer from up to 28 starts, and the lowest were briefly annealed with the layer. A reaction's own start counts as bound too, unless the potential's way in to it has a hump that would hinder it. A lower start behind such a hump is noted, or listed as a reaction if it binds by over 1.8 eV. Each search's energies count from the lowest, in DFT, of a few forms of the layer alone, among them any lower one that it had itself made. These reactions were searched, unless a note says otherwise: the sort that is fastest on the clean face and up to two others, at the roomiest places that the layer leaves, and the likeliest of a few sorts of attack on the inhibitor. For each, the precursor was lowered into the layer from up to 28 starts, held with its bonds half made, and annealed. The lowest structures were climbed to saddles, or scanned along those bonds. Where the top was low, the precursor was also drawn back out by stages, to look for a higher point on its way in. DFT then converged the best path's top and its products, but didn't follow the path between them. A saddle has a negative curvature in DFT along the reacting bonds, and may have soft unstable motions besides. Where none was reached, the top is a structure that springs held, without the springs' energy, which can lie above or below the true saddle. Where the way in has a top too, the values are for the one whose free energy at 500 K is estimated to be higher, and each rate takes whichever is higher by its own method and temperature. A second learned potential also annealed some of the best structures, and its structure is used where DFT found that clearly lower. A lower pose or path, or another reaction altogether, may exist.", "states": "All of these are r²SCAN+rVV10's, unless a key names another method. An atom's number is its place in the cell, and a bonded neighbour is any atom within about 1.3 times the sum of the covalent radii, which at a saddle can be a mere contact. Energies count from the surface before the step, with any arriving gas far away. A slab's gap and edges are those of the whole thin slab at its k-points, surface states and underside included, so they aren't the material's own. The dipole is the whole cell's, and is positive where its positive end is on top. The room above a site is the mean distance to the inhibitors' nearest heavy atom from points 1.5, 3 and 4.5 Å above it, each counted up to 6 Å. Positions are those of the precursor and the atoms that hold it, with the vacuum along +z.", "rates": "Rates are by transition-state theory, from each named method's energies on r²SCAN+rVV10's structures, with a value for each temperature. The spread is the range of the methods' logarithms. rev-vdW-DF2 and optB88-vdW are close kin, so their agreement shows little. Gases are ideal, with their translation, rigid rotation, symmetry number and spin. Calculated vibrations are r²SCAN+rVV10's harmonic ones, of the whole molecule and of the surface's light atoms that it engages. A small imaginary one counts as real, and any under 50 cm⁻¹ is raised to that. Estimated vibrations come from a rule of ours, which turns a gas's rigid motions into soft vibrations and is fitted to calculated ones, so their prefactors are only typical ones. On 919 calculated states, most of them outside that fit, it misses the free energy's thermal part by 12% on average (about 13-fold in a rate at 280 °C), and by far more with bulky ligands, so it's shifted to match a like calculated state where there is one. For a bulky precursor that is bonded or reacting on an insulator's layer, that shift instead comes from fits of ours to how tightly its structure is held, made on about 4,000 calculated states. With each face left out in turn, they miss those states' thermal part by 5% on average (about threefold in a rate at 250 °C). They're less sure in the most crowded states, and at a top that is no saddle. Every site is taken to cover 0.2 nm², to match the calculated one, to ignore its neighbours and to trap each molecule that strikes it while it's empty. Desorption follows from that by detailed balance. “At once” marks a constant over kT/h, about 10¹³ s⁻¹, where this theory fails and no spread is given. A reaction's rate is how fast an unreacted site is converted for good, if that were its only reaction. A product can fall back until its by-product leaves, or until a further step uses it up, which is assumed to take a second. Only the time that a site spends unreacted is counted, so a rate can exceed that step's. The rate includes the wait for a molecule, so it can't exceed the collisions, and methods that all reach that limit may still differ on the barrier. Tunnelling, other conformers and a weakly bound molecule's free gliding are left out, so the spread isn't the whole error. These are single steps on an ideal face, and not rates of growth."}, "known_errors": ["This method's transition states missed our check against measurements: r²SCAN+rVV10 put 18 of 19, mostly of small molecules on silicon and metals, lower against the gas than experiments do, and was off by 0.38 eV on average (76% of their mean size, or 3.7 decades in a rate at 250 °C), and rev-vdW-DF2 by 0.30 eV (59%). A second check judged r²SCAN+rVV10's mean errors by pass marks that we fixed beforehand. Its measurements are mostly of small molecules, and its desorptions mostly of weakly bound ones, near 200 K. The 55 free-energy barriers to desorption from metals were 22% off, mostly too high, which passes, but is no better than guessing one value for all (rev-vdW-DF2 was 30% off, mostly too low, and misses). Without Au and Ag r²SCAN+rVV10's error is 32%, which would miss. The 31 on bare oxides and graphite were 18% off, which passes (rev-vdW-DF2 was 29% off, and misses). The 20 prefactors of desorption were 1.5 decades off, mostly too high, which only just passes, but is no better than guessing one value for all. The 16 free-energy barriers to a first reaction on metals were 26% off, mostly too low, which misses (rev-vdW-DF2 was 26% off, mostly too low, and misses). The 14 free-energy barriers to a layer's decomposition on metals were 51% off, mostly too high, which misses, and is no better than guessing one value for all (rev-vdW-DF2 was 50% off, and misses). The worst was four times too high, in a perfect layer that left its fragments no free site, and 3 more layers gave no value. The 10 chances that a precursor reacts at a collision were 4.2 decades off, too high in 8, which misses, and is no better than guessing one value for all (rev-vdW-DF2 was 4.0 decades off, too high in 8, and misses). About half of those references are our estimates from the dose that saturates a face, whereas the calculation is for its best site. The 12 chances that H₂ or CH₄ reacts at a collision with a metal were 1.6 decades off, too high in 12, which passes (rev-vdW-DF2 was 1.0 decades off, too high in 10, and passes). The 43 full layers' densities were 27% off, which misses. On metals the outcome was right for 42 of 43 molecules that react on heating, and 18 of 27 that leave whole, which misses. Another 5 of its slowest cases hadn't ended. No rate was checked for a precursor of Mo, Ru or Hf, on a native oxide, or for any precursor on a layer.", "The layer is one packing in a small periodic cell, on an ideal slab, and a missing molecule repeats in every cell. A real layer has a range of gaps, and boundaries and dirt, and can spread aside to make room. A co-reactant can also change it, as by hydrolysing a silane's remaining ligands. So these numbers don't say whether a real film grows. No barrier in a layer has been checked against a measurement.", "Forty cases on layers were searched again, from another seed and with twice the effort. In r²SCAN+rVV10, 76 bound states moved by 0.06 eV on average (5% of the binding), and three were lower by 0.2 to 0.9 eV. 126 reactions' tops moved by 0.15 eV (13% of their mean distance from the gas's level): 12 were lower by 0.2 to 1.3 eV, and 14 higher by 0.2 to 1.0. So the fastest rate at 250 °C moved over a hundredfold on 17 of 75 faces. Both searches share their potentials and their rules for sites, and can miss the same path.", "Outside the rates, energies are electronic ones, extrapolated to no smearing, with no zero-point, thermal or entropy terms and no spin–orbit coupling. They hold for this slab and coverage, and the slab's size wasn't varied for this case.", "These are calculated steps on ideal slabs, and no forecast of whether or where a film grows, even where the methods agree. A rule that we built on such steps called 22 of 50 published cases of selective deposition rightly (44%), where always saying “no selectivity” gets 25."], "on_the_full_layer": {"the_layer_alone": {"room_above_the_roomiest_site_Å": 3.8, "gap_eV": {"r²SCAN+rVV10": 1.14, "HSE06-D3(BJ)": 1.92}, "band_edges_from_the_vacuum_eV": {"r²SCAN+rVV10": {"highest_filled": -5.13, "lowest_empty": -3.99}, "HSE06-D3(BJ)": {"highest_filled": -5.51, "lowest_empty": -3.59}}, "dipole_e_Å": 0.79}, "binding": {"value": {"quantity": "adsorption energy of the whole precursor, which is negative where it binds", "eV": {"r²SCAN+rVV10": -2.31, "HSE06-D3(BJ)": -2.28, "optB88-vdW": -2.49, "rev-vdW-DF2": -1.92}, "agreement": "The slab's 4 methods with dispersion agree on the sign, and span 0.57 eV, or 25% of r²SCAN+rVV10's value."}, "held_by": "bonding of its N to the face's Ti and bonding of its Hf to the face's O", "shortest_distances_Å": {"its Hf to the face's O": 2.24, "its N to the face's Ti": 2.11}, "height_of_its_Hf_above_the_undisturbed_layer's_highest_heavy_atom_Å": -1.8, "bader_charge_of_the_bound_molecule_e": 0.21}, "reactions": [{"sort": "exchange of its NMe₂ with the face's O–H", "equation": "O–H* + Hf(NMe₂)₄ → O–Hf(NMe₂)₃* + HNMe₂", "outcome": "DFT converged a saddle, which in the learned potential leads from the whole precursor to the products. On the way in between the inhibitors, the potential found no hump that lay above both its own top of the reaction and a level 1.1 eV under the gas.", "doubts": ["Some of these results are doubtful; see the notes after them."], "values": [{"quantity": "energy of the saddle, from the layer and the gas apart", "eV": {"r²SCAN+rVV10": -1.28, "HSE06-D3(BJ)": -1.22, "optB88-vdW": -1.42, "rev-vdW-DF2": -0.89}, "agreement": "The slab's 4 methods with dispersion agree on the sign, and span 0.53 eV, or 41% of r²SCAN+rVV10's value."}, {"quantity": "barrier, from the bound precursor to the saddle", "eV": {"r²SCAN+rVV10": 1.03, "HSE06-D3(BJ)": 1.06, "optB88-vdW": 1.07, "rev-vdW-DF2": 1.03}, "agreement": "The slab's 4 methods with dispersion span 0.04 eV, or 4% of r²SCAN+rVV10's value."}, {"quantity": "that top less the same reaction's on the clean face, each from its own reactants apart, in its own cell and at its own best site, which needn't be the same one", "eV": {"r²SCAN+rVV10": 0.91, "HSE06-D3(BJ)": 1.1, "optB88-vdW": 0.75, "rev-vdW-DF2": 0.88}, "agreement": "The slab's 4 methods with dispersion agree on the sign, and span 0.35 eV, or 38% of r²SCAN+rVV10's value."}, {"quantity": "reaction energy with all the products on the surface, from the layer and the gas apart", "eV": {"r²SCAN+rVV10": -2.22, "HSE06-D3(BJ)": -2.2, "optB88-vdW": -2.39, "rev-vdW-DF2": -1.82}, "agreement": "The slab's 4 methods with dispersion agree on the sign, and span 0.57 eV, or 26% of r²SCAN+rVV10's value."}, {"quantity": "reaction energy with its last product in the gas, from the layer and the gas apart", "eV": {"r²SCAN+rVV10": -0.66, "HSE06-D3(BJ)": -0.66, "optB88-vdW": -0.82, "rev-vdW-DF2": -0.46}, "agreement": "The slab's 4 methods with dispersion agree on the sign, and span 0.36 eV, or 55% of r²SCAN+rVV10's value."}], "states": [{"state": "the reaction's top", "energy_eV": -1.28, "lengths_Å": {"H108–N173": 1.47, "Hf162–O101": 2.43, "O101–H108": 1.09, "Hf162–N173": 2.17}, "height_of_its_Hf_above_the_undisturbed_layer's_highest_heavy_atom_Å": -1.9, "other_changes_among_the_surface's_own_bonds": "Ti67–O91 formed, and Ti28–O101 parted", "bonded_neighbours_Å": {"O101": "H108 1.09, Ti49 1.84, Hf162 2.43", "H108": "O101 1.09, Hf162 2.25", "Hf162": "N191 2.05, N164 2.05, N173 2.17, N182 2.29, O85 2.13, O101 2.43, H108 2.25", "N173": "C174 1.46, C172 1.46, Hf162 2.17"}, "bader_charges_e": {"O101": -1.2, "H108": 0.57, "Hf162": 2.52, "N173": -1.25}, "gap_eV": {"r²SCAN+rVV10": 1.23, "HSE06-D3(BJ)": 2.02}, "dipole_e_Å": 1.14}, {"state": "the products on the surface", "energy_eV": -2.22, "lengths_Å": {"H108–N173": 1.02, "Hf162–O101": 2.1, "O101–H108": 2.41, "Hf162–N173": 2.32}, "height_of_its_Hf_above_the_undisturbed_layer's_highest_heavy_atom_Å": -1.8, "other_changes_among_the_surface's_own_bonds": "Ti67–O91 formed, and Ti28–O101 parted", "bonded_neighbours_Å": {"O101": "Ti49 1.77, Hf162 2.10", "H108": "N173 1.02", "Hf162": "N191 2.05, N164 2.09, N182 2.26, N173 2.32, O101 2.10, O85 2.20", "N173": "H108 1.02, C174 1.47, C172 1.48, Hf162 2.32"}, "bader_charges_e": {"O101": -1.12, "H108": 0.39, "Hf162": 2.54, "N173": -1.13}, "gap_eV": {"r²SCAN+rVV10": 1.29, "HSE06-D3(BJ)": 2.12}, "dipole_e_Å": 1.32}, {"state": "the surface without what leaves", "energy_eV": -0.66, "lengths_Å": {"Hf162–O101": 2.01}, "height_of_its_Hf_above_the_undisturbed_layer's_highest_heavy_atom_Å": -1.9, "other_changes_among_the_surface's_own_bonds": "Ti67–O91 formed, and Ti28–O101 parted", "bonded_neighbours_Å": {"O101": "Ti49 1.84, Hf162 2.01", "Hf162": "O101 2.01, O85 2.22, N191 2.04, N164 2.09, N182 2.15"}, "bader_charges_e": {"O101": -1.16, "Hf162": 2.5}, "gap_eV": {"r²SCAN+rVV10": 1.19, "HSE06-D3(BJ)": 1.99}, "dipole_e_Å": 1.15}], "positions_Å": {"the reaction's top": "Ti49 8.94 2.15 16.38; O85 7.86 3.85 16.61; O101 7.64 1.47 17.48; H108 6.66 1.71 17.91; Hf162 7.64 3.57 18.72; C163 7.83 6.68 18.41; N164 7.46 5.55 19.23; C165 7.04 6.00 20.55; H166 7.00 7.40 18.34; H167 8.68 7.23 18.83; H168 8.09 6.38 17.39; H169 7.84 6.53 21.07; H170 6.72 5.16 21.17; H171 6.19 6.70 20.47; C172 4.83 2.69 17.21; N173 5.68 2.69 18.40; C174 4.85 2.59 19.60; H175 4.23 3.60 17.13; H176 5.44 2.60 16.30; H177 4.14 1.83 17.22; H178 5.46 2.69 20.50; H179 4.33 1.63 19.64; H180 4.09 3.37 19.60; C181 10.49 4.40 17.61; N182 9.78 3.18 18.00; C183 10.66 2.40 18.87; H184 9.89 4.99 16.92; H185 11.44 4.16 17.13; H186 10.70 5.01 18.49; H187 10.13 1.55 19.29; H188 11.55 2.06 18.34; H189 11.00 3.03 19.71; C190 8.82 3.31 21.56; N191 8.00 2.69 20.53; C192 7.73 1.31 20.87; H193 9.11 4.33 21.27; H194 8.29 3.38 22.52; H195 9.74 2.74 21.74; H196 7.13 0.82 20.10; H197 8.66 0.72 20.97; H198 7.19 1.23 21.82"}, "notes_on_the_results": {"doubts": ["The search drew one of the face's own O atoms 2.1 Å up in the products, and the energies include that. No barrier to that was calculated."]}}, {"sort": "an attack at the inhibitor's own N–H", "equation": "[C₆H₅N]H* + Hf(NMe₂)₄ → [C₆H₅N]Hf(NMe₂)₃* + HNMe₂", "outcome": "DFT converged a saddle, which in the learned potential leads from the whole precursor to the products. On the way in between the inhibitors, the potential found no hump that lay above both its own top of the reaction and a level 1.1 eV under the gas.", "values": [{"quantity": "energy of the saddle, from the layer and the gas apart", "eV": {"r²SCAN+rVV10": -0.5, "HSE06-D3(BJ)": -0.49, "optB88-vdW": -0.75, "rev-vdW-DF2": -0.28}, "agreement": "The slab's 4 methods with dispersion agree on the sign, and span 0.47 eV, or 94% of r²SCAN+rVV10's value."}, {"quantity": "barrier, from the bound precursor to the saddle", "eV": {"r²SCAN+rVV10": 1.81, "HSE06-D3(BJ)": 1.79, "optB88-vdW": 1.74, "rev-vdW-DF2": 1.64}, "agreement": "The slab's 4 methods with dispersion span 0.17 eV, or 9% of r²SCAN+rVV10's value."}, {"quantity": "reaction energy with all the products on the surface, from the layer and the gas apart", "eV": {"r²SCAN+rVV10": -1.53, "HSE06-D3(BJ)": -1.57, "optB88-vdW": -1.8, "rev-vdW-DF2": -1.25}, "agreement": "The slab's 4 methods with dispersion agree on the sign, and span 0.55 eV, or 36% of r²SCAN+rVV10's value."}, {"quantity": "reaction energy with its last product in the gas, from the layer and the gas apart", "eV": {"r²SCAN+rVV10": -0.86, "HSE06-D3(BJ)": -1.01, "optB88-vdW": -1.05, "rev-vdW-DF2": -0.67}, "agreement": "The slab's 4 methods with dispersion agree on the sign, and span 0.38 eV, or 44% of r²SCAN+rVV10's value."}], "states": [{"state": "the reaction's top", "energy_eV": -0.5, "lengths_Å": {"H130–N164": 1.49, "Hf162–N123": 2.54, "N123–H130": 1.17, "Hf162–N164": 2.21}, "height_of_its_Hf_above_the_undisturbed_layer's_highest_heavy_atom_Å": -0.6, "bonded_neighbours_Å": {"N123": "H130 1.17, C124 1.41, Ti67 1.93, Hf162 2.54", "H130": "N123 1.17, Hf162 2.30", "Hf162": "N173 2.03, N191 2.04, N182 2.05, N164 2.21, N123 2.54, H130 2.30, C183 2.83", "N164": "C165 1.45, C163 1.46, Hf162 2.21"}, "bader_charges_e": {"N123": -1.39, "H130": 0.46, "Hf162": 2.43, "N164": -1.24}, "gap_eV": {"r²SCAN+rVV10": 0.52, "HSE06-D3(BJ)": 1.4}, "dipole_e_Å": 0.82}, {"state": "the products on the surface", "energy_eV": -1.53, "lengths_Å": {"H130–N164": 1.02, "Hf162–N123": 2.2, "N123–H130": 2.36, "Hf162–N164": 2.52}, "height_of_its_Hf_above_the_undisturbed_layer's_highest_heavy_atom_Å": -1.0, "bonded_neighbours_Å": {"N123": "C124 1.39, Ti67 1.87, Hf162 2.20", "H130": "N164 1.02", "Hf162": "N182 2.04, N173 2.05, N191 2.06, N123 2.20, N164 2.52", "N164": "H130 1.02, C165 1.47, C163 1.48, Hf162 2.52"}, "bader_charges_e": {"N123": -1.42, "H130": 0.39, "Hf162": 2.44, "N164": -1.12}, "gap_eV": {"r²SCAN+rVV10": 0.43, "HSE06-D3(BJ)": 1.34}, "dipole_e_Å": 0.88}, {"state": "the surface without what leaves", "energy_eV": -0.86, "lengths_Å": {"Hf162–N123": 2.04}, "height_of_its_Hf_above_the_undisturbed_layer's_highest_heavy_atom_Å": -1.2, "bonded_neighbours_Å": {"N123": "C124 1.38, Ti67 1.97, Hf162 2.04", "Hf162": "N182 2.01, N191 2.03, N123 2.04, N173 2.09, C124 2.85"}, "bader_charges_e": {"N123": -1.45, "Hf162": 2.37}, "gap_eV": {"r²SCAN+rVV10": 1.3, "HSE06-D3(BJ)": 2.07}, "dipole_e_Å": 1.23}]}], "not_searched": ["The clean face's reaction Hf(NMe₂)₄ → Hf(NMe₂)₃* + NMe₂* wasn't searched here."], "rates": {"celsius": [150, 250, 350], "gas_pressure_Pa": 10, "log10_collisions_with_a_site_per_second": [4.1, 4.1, 4.0], "the_whole_molecule": {"vibrations": "estimated", "entropy_of_adsorption_J_per_mol_K_at_250_C_and_1_bar": -308, "desorption": {"log10_prefactor_per_second_at_250_C": 24.0, "arrhenius_activation_energy_eV_at_250_C": {"r²SCAN+rVV10": 2.2, "rev-vdW-DF2": 1.81, "optB88-vdW": 2.38, "HSE06-D3(BJ)": 2.17}, "log10_rate_constant_per_second": {"r²SCAN+rVV10": [-2.3, 2.8, 6.2], "rev-vdW-DF2": [2.4, 6.5, 9.3], "optB88-vdW": [-4.4, 1.0, 4.7], "HSE06-D3(BJ)": [-1.9, 3.0, 6.4], "spread": [6.8, 5.5, 4.6]}}, "log10_share_of_sites_taken_if_it_did_not_react": {"r²SCAN+rVV10": [0.0, 0.0, -2.1], "rev-vdW-DF2": [0.0, -2.5, -5.3], "optB88-vdW": [0.0, 0.0, -0.7], "HSE06-D3(BJ)": [0.0, 0.0, -2.3], "spread": [0.0, 2.5, 4.6]}}, "reactions": [{"equation": "O–H* + Hf(NMe₂)₄ → O–Hf(NMe₂)₃* + HNMe₂", "vibrations": "calculated and estimated", "over_its_transition_state_from_the_bound_molecule": {"log10_prefactor_per_second_at_250_C": 13.5, "arrhenius_activation_energy_eV_at_250_C": {"r²SCAN+rVV10": 1.01, "rev-vdW-DF2": 1.01, "optB88-vdW": 1.04, "HSE06-D3(BJ)": 1.04}, "log10_rate_constant_per_second": {"r²SCAN+rVV10": [1.5, 3.8, 5.3], "rev-vdW-DF2": [1.5, 3.8, 5.3], "optB88-vdW": [1.0, 3.4, 5.0], "HSE06-D3(BJ)": [1.1, 3.5, 5.1], "spread": [0.5, 0.4, 0.3]}}, "log10_reverse_rate_constant_per_second": {"r²SCAN+rVV10": [3.8, 5.7, 7.0], "rev-vdW-DF2": [3.8, 5.7, 7.0], "optB88-vdW": [3.5, 5.5, 6.8], "HSE06-D3(BJ)": [3.3, 5.4, 6.7], "spread": [0.5, 0.3, 0.3]}, "desorption_of_its_by_product": {"log10_prefactor_per_second_at_250_C": 18.1, "arrhenius_activation_energy_eV_at_250_C": {"r²SCAN+rVV10": 1.43, "rev-vdW-DF2": 1.24, "optB88-vdW": 1.44, "HSE06-D3(BJ)": 1.42}, "log10_rate_constant_per_second": {"r²SCAN+rVV10": [1.0, 4.3, 6.5], "rev-vdW-DF2": [3.3, 6.2, 8.1], "optB88-vdW": [0.9, 4.2, 6.4], "HSE06-D3(BJ)": [1.2, 4.5, 6.6], "spread": [2.4, 2.0, 1.7]}}, "log10_chance_that_a_colliding_molecule_reacts_before_it_leaves": {"r²SCAN+rVV10": [0.0, -0.6, -1.5], "rev-vdW-DF2": [-1.6, -2.9, -4.0], "optB88-vdW": [0.0, 0.0, -0.4], "HSE06-D3(BJ)": [0.0, -0.6, -1.6], "spread": [1.6, 2.9, 3.6]}, "log10_rate_per_site_per_second_if_it_were_the_only_reaction": {"r²SCAN+rVV10": [-1.2, 2.3, 2.6], "rev-vdW-DF2": [0.8, 1.2, 0.0], "optB88-vdW": [-1.5, 2.1, 3.6], "HSE06-D3(BJ)": [-1.0, 2.5, 2.4], "spread": [2.3, 1.3, 3.6]}}, {"equation": "[C₆H₅N]H* + Hf(NMe₂)₄ → [C₆H₅N]Hf(NMe₂)₃* + HNMe₂, where the inhibitor's group is in square brackets", "vibrations": "estimated", "over_its_transition_state_from_the_bound_molecule": {"log10_prefactor_per_second_at_250_C": 15.2, "log10_rate_constant_per_second": {"r²SCAN+rVV10": [-5.7, -1.7, 1.0], "rev-vdW-DF2": [-3.6, 0.0, 2.4], "optB88-vdW": [-4.8, -1.0, 1.6], "HSE06-D3(BJ)": [-5.5, -1.5, 1.2], "spread": [2.1, 1.7, 1.4]}}, "log10_rate_per_site_per_second_if_it_were_the_only_reaction": {"r²SCAN+rVV10": [-5.7, -1.7, -1.1], "rev-vdW-DF2": [-3.6, -2.5, -2.8], "optB88-vdW": [-4.8, -1.0, 0.9], "HSE06-D3(BJ)": [-5.5, -1.5, -1.2], "spread": [2.1, 1.5, 3.7]}}]}}, "on_the_layer_with_one_molecule_missing": {"the_layer_alone": {"room_above_the_roomiest_site_Å": 4.8, "gap_eV": {"r²SCAN+rVV10": 1.1, "HSE06-D3(BJ)": 1.88}, "band_edges_from_the_vacuum_eV": {"r²SCAN+rVV10": {"highest_filled": -5.3, "lowest_empty": -4.2}, "HSE06-D3(BJ)": {"highest_filled": -5.7, "lowest_empty": -3.82}}, "dipole_e_Å": 0.62}, "binding": {"origin": "It was proposed on the full layer, and DFT began from that layer's structures less the missing molecule, since the search here had found nothing as low.", "value": {"quantity": "adsorption energy of the whole precursor, which is negative where it binds", "eV": {"r²SCAN+rVV10": -2.28, "HSE06-D3(BJ)": -2.29, "optB88-vdW": -2.43, "rev-vdW-DF2": -1.94}, "agreement": "The slab's 4 methods with dispersion agree on the sign, and span 0.49 eV, or 21% of r²SCAN+rVV10's value."}, "held_by": "bonding of its Hf to the face's O, bonding of its N to the face's Ti and hydrogen bonding of its N to an inhibitor's H", "shortest_distances_Å": {"its N to an inhibitor's H": 2.38, "its N to the face's Ti": 2.11, "its Hf to the face's O": 2.15}, "height_of_its_Hf_above_the_undisturbed_layer's_highest_heavy_atom_Å": -1.7, "bader_charge_of_the_bound_molecule_e": 0.24}, "reactions": [{"sort": "exchange of its NMe₂ with the face's O–H", "equation": "O–H* + Hf(NMe₂)₄ → O–Hf(NMe₂)₃* + HNMe₂"}, {"sort": "an attack at the inhibitor's own N–H", "equation": "[C₆H₅N]H* + Hf(NMe₂)₄ → [C₆H₅N]Hf(NMe₂)₃* + HNMe₂", "outcome": "DFT converged a saddle, which in the learned potential leads from the whole precursor to the products. On the way in between the inhibitors, the potential found no hump that lay above both its own top of the reaction and a level 1.1 eV under the gas.", "values": [{"quantity": "energy of the saddle, from the layer and the gas apart", "eV": {"r²SCAN+rVV10": -0.57, "HSE06-D3(BJ)": -0.68, "optB88-vdW": -0.86, "rev-vdW-DF2": -0.41}, "agreement": "The slab's 4 methods with dispersion agree on the sign, and span 0.45 eV, or 79% of r²SCAN+rVV10's value."}, {"quantity": "barrier, from the bound precursor to the saddle", "eV": {"r²SCAN+rVV10": 1.7, "HSE06-D3(BJ)": 1.62, "optB88-vdW": 1.57, "rev-vdW-DF2": 1.52}, "agreement": "The slab's 4 methods with dispersion span 0.18 eV, or 11% of r²SCAN+rVV10's value."}, {"quantity": "reaction energy with all the products on the surface, from the layer and the gas apart", "eV": {"r²SCAN+rVV10": -1.36, "HSE06-D3(BJ)": -1.46, "optB88-vdW": -1.65, "rev-vdW-DF2": -1.13}, "agreement": "The slab's 4 methods with dispersion agree on the sign, and span 0.52 eV, or 38% of r²SCAN+rVV10's value."}, {"quantity": "reaction energy with its last product in the gas, from the layer and the gas apart", "eV": {"r²SCAN+rVV10": -0.83, "HSE06-D3(BJ)": -1.01, "optB88-vdW": -1.03, "rev-vdW-DF2": -0.65}, "agreement": "The slab's 4 methods with dispersion agree on the sign, and span 0.38 eV, or 46% of r²SCAN+rVV10's value."}], "states": [{"state": "the reaction's top", "energy_eV": -0.57, "lengths_Å": {"H119–N153": 1.34, "Hf151–N112": 3.82, "N112–H119": 1.26, "Hf151–N153": 2.14}, "height_of_its_Hf_above_the_undisturbed_layer's_highest_heavy_atom_Å": -1.1, "bonded_neighbours_Å": {"N112": "H119 1.26, C113 1.40, Ti99 1.84", "H119": "N112 1.26, N153 1.34", "Hf151": "N171 2.01, N180 2.02, N162 2.03, N153 2.14, C172 2.82, C181 2.87", "N153": "H119 1.34, C154 1.47, C152 1.47, Hf151 2.14"}, "bader_charges_e": {"N112": -1.3, "H119": 0.48, "Hf151": 2.39, "N153": -1.23}, "gap_eV": {"r²SCAN+rVV10": 1.08, "HSE06-D3(BJ)": 2.0}, "dipole_e_Å": 1.12}, {"state": "the products on the surface", "energy_eV": -1.36, "lengths_Å": {"H119–N153": 1.02, "Hf151–N112": 2.32, "N112–H119": 2.66, "Hf151–N153": 2.37}, "height_of_its_Hf_above_the_undisturbed_layer's_highest_heavy_atom_Å": -1.7, "other_changes_among_the_surface's_own_bonds": "O11–Ti79 parted", "bonded_neighbours_Å": {"N112": "C113 1.41, Ti99 1.86, Hf151 2.32", "H119": "N153 1.02", "Hf151": "N162 2.02, N171 2.05, N180 2.06, N112 2.32, N153 2.37", "N153": "H119 1.02, C152 1.47, C154 1.47, Hf151 2.37"}, "bader_charges_e": {"N112": -1.36, "H119": 0.41, "Hf151": 2.44, "N153": -1.13}, "gap_eV": {"r²SCAN+rVV10": 0.52, "HSE06-D3(BJ)": 1.42}, "dipole_e_Å": 0.73}, {"state": "the surface without what leaves", "energy_eV": -0.83, "lengths_Å": {"Hf151–N112": 2.11}, "height_of_its_Hf_above_the_undisturbed_layer's_highest_heavy_atom_Å": -2.0, "bonded_neighbours_Å": {"N112": "C113 1.41, Ti99 1.88, Hf151 2.11", "Hf151": "N162 2.02, N180 2.03, N171 2.04, N112 2.11, C113 2.86"}, "bader_charges_e": {"N112": -1.43, "Hf151": 2.41}, "gap_eV": {"r²SCAN+rVV10": 0.68, "HSE06-D3(BJ)": 1.6}, "dipole_e_Å": 0.89}]}], "not_searched": ["The clean face's reaction Hf(NMe₂)₄ → Hf(NMe₂)₃* + NMe₂* wasn't searched here."], "rates": {"celsius": [150, 250, 350], "gas_pressure_Pa": 10, "log10_collisions_with_a_site_per_second": [4.1, 4.1, 4.0], "the_whole_molecule": {"vibrations": "estimated", "entropy_of_adsorption_J_per_mol_K_at_250_C_and_1_bar": -294, "desorption": {"log10_prefactor_per_second_at_250_C": 23.2, "arrhenius_activation_energy_eV_at_250_C": {"r²SCAN+rVV10": 2.17, "rev-vdW-DF2": 1.83, "optB88-vdW": 2.32, "HSE06-D3(BJ)": 2.18}, "log10_rate_constant_per_second": {"r²SCAN+rVV10": [-2.6, 2.4, 5.7], "rev-vdW-DF2": [1.5, 5.6, 8.4], "optB88-vdW": [-4.4, 0.9, 4.5], "HSE06-D3(BJ)": [-2.8, 2.2, 5.6], "spread": [5.9, 4.7, 3.9]}}, "log10_share_of_sites_taken_if_it_did_not_react": {"r²SCAN+rVV10": [0.0, 0.0, -1.6], "rev-vdW-DF2": [0.0, -1.6, -4.4], "optB88-vdW": [0.0, 0.0, -0.6], "HSE06-D3(BJ)": [0.0, 0.0, -1.5], "spread": [0.0, 1.6, 3.8]}}, "reactions": [{"equation": "O–H* + Hf(NMe₂)₄ → O–Hf(NMe₂)₃* + HNMe₂"}, {"equation": "[C₆H₅N]H* + Hf(NMe₂)₄ → [C₆H₅N]Hf(NMe₂)₃* + HNMe₂, where the inhibitor's group is in square brackets", "vibrations": "estimated", "over_its_transition_state_from_the_bound_molecule": {"log10_prefactor_per_second_at_250_C": 14.7, "log10_rate_constant_per_second": {"r²SCAN+rVV10": [-4.9, -1.1, 1.4], "rev-vdW-DF2": [-2.7, 0.6, 2.9], "optB88-vdW": [-3.3, 0.1, 2.5], "HSE06-D3(BJ)": [-3.9, -0.3, 2.1], "spread": [2.2, 1.7, 1.5]}}, "log10_rate_per_site_per_second_if_it_were_the_only_reaction": {"r²SCAN+rVV10": [-4.9, -1.2, -0.3], "rev-vdW-DF2": [-2.7, -1.0, -1.5], "optB88-vdW": [-3.3, 0.1, 1.9], "HSE06-D3(BJ)": [-3.9, -0.3, 0.6], "spread": [2.2, 1.3, 3.4]}}]}}, "notes_on_the_results": {"doubts": ["This is one patch of 1.5 nm² of one glass, whose sites differ from each other and from other patches'. It has a hollow about 5 Å deep. In r²SCAN+rVV10 its three water molecules gain 1.35, 1.05 and 0.44 eV in turn, so the last is too weakly bound to stay even in moist air, and the second would probably desorb in a hot, dry reactor."]}, "run_times": ["annealing of the layer with the learned potential PET-MAD and D3(BJ), 2 runs (150 to 161 atoms): 501 to 730 s each on 16 vCPUs (AMD EPYC, Intel Xeon).", "search for the precursor's poses on the layer with the learned potential PET-MAD and D3(BJ), 2 runs (187 to 198 atoms): 892 to 1,864 s each on 16 vCPUs (AMD EPYC, Intel Xeon).", "search for the precursor's reaction in the layer with the learned potential PET-MAD and D3(BJ), 4 runs (187 to 198 atoms): 2,650 to 5,999 s each on 16 vCPUs (AMD EPYC).", "r²SCAN+rVV10 relaxation of a molecule in the DFT code, with the learned potential PET-MAD choosing the steps (37 atoms): 101 s on 16 vCPUs (AMD EPYC).", "r²SCAN+rVV10 single point of a molecule in the DFT code, with a search for lower electronic states (37 atoms): 54 s on 16 vCPUs (AMD EPYC).", "r²SCAN+rVV10 relaxation, with the learned potential PET-MAD choosing the steps, 25 runs (150 to 198 atoms): 45 to 492 s each on 16 vCPUs (AMD EPYC, Intel Xeon).", "anneals by molecular dynamics, and relaxations with a learned potential, and not DFT, 7 runs (187 to 198 atoms): 150 to 185 s each on one shared H100.", "r²SCAN+rVV10 single point, with a search for lower electronic states, 20 runs (150 to 198 atoms): 249 to 930 s each on 16 vCPUs (AMD EPYC, Intel Xeon).", "r²SCAN+rVV10 search for a saddle in the DFT code, with the learned potential PET-MAD choosing the steps, 6 runs (187 to 198 atoms): 160 to 914 s each on 16 vCPUs (AMD EPYC).", "r²SCAN+rVV10 relaxation of a molecule in the DFT code, with the learned potential PET-MAD choosing the steps (10 atoms): 20 s on 8 vCPUs (AMD EPYC).", "r²SCAN+rVV10 single point of a molecule in the DFT code, with a search for lower electronic states (10 atoms): 21 s on 8 vCPUs (AMD EPYC).", "rev-vdW-DF2 single point, with a search for lower electronic states, 6 runs (150 to 187 atoms): 60 to 234 s each on 16 vCPUs (AMD EPYC, Intel Xeon).", "optB88-vdW single point, with a search for lower electronic states, 6 runs (150 to 187 atoms): 83 to 250 s each on 16 vCPUs (AMD EPYC, Intel Xeon).", "HSE06-D3(BJ) single point, with a search for lower electronic states, 4 runs (150 to 161 atoms): 21 to 26 s each on one H200.", "rev-vdW-DF2 single point of a molecule in the DFT code, with a search for lower electronic states (37 atoms): 31 s on 16 vCPUs (AMD EPYC).", "optB88-vdW single point of a molecule in the DFT code, with a search for lower electronic states (37 atoms): 23 s on 16 vCPUs (AMD EPYC).", "HSE06-D3(BJ) single point of a molecule in the DFT code, with a search for lower electronic states (37 atoms): 22 s on one H200.", "rev-vdW-DF2 single point of a molecule in the DFT code, with a search for lower electronic states (10 atoms): 14 s on 8 vCPUs (AMD EPYC).", "optB88-vdW single point of a molecule in the DFT code, with a search for lower electronic states (10 atoms): 15 s on 8 vCPUs (AMD EPYC).", "HSE06-D3(BJ) single point of a molecule in the DFT code, with a search for lower electronic states (10 atoms): 18 s on 8 vCPUs (AMD EPYC).", "rev-vdW-DF2 single points on 7 structures in the DFT code, with a search for lower electronic states, 2 runs (187 to 198 atoms): 911 to 963 s each on 16 vCPUs (AMD EPYC).", "optB88-vdW single points on 7 structures in the DFT code, with a search for lower electronic states, 2 runs (187 to 198 atoms): 779 to 804 s each on 16 vCPUs (AMD EPYC).", "HSE06-D3(BJ) single points on 7 structures in the DFT code, with a search for lower electronic states, 2 runs (187 to 198 atoms): 152 to 193 s each on one H200.", "r²SCAN+rVV10 force constants by finite differences in the DFT code, 5 runs (37 to 198 atoms): 370 to 1,843 s each on 16 vCPUs (AMD EPYC).", "HSE06-D3(BJ) single point, with a search for lower electronic states, 2 runs (150 to 187 atoms): 1,261 to 1,476 s each on 16 vCPUs (Intel Xeon)."]}